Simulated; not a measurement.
{"formula": "NdTiO3", "space_group": "Pnma", "property": "band gap and magnetic moments under pressure", "method": {"name": "r²SCAN+U (U = 1.4 eV on Ti), from cells of slightly less and more volume with the shape and atoms relaxed, at 0 K", "program": "our DFT code", "known_error": "In our tests of r²SCAN on nine mostly stiff crystals without moments, the gap's dE/d ln V was on average 1.0 eV from the measured one and its dE/dP 7 meV per GPa, though a soft crystal's error per GPa can be many times that, and those tests say nothing of a magnet's slopes; none of those tests used our PAW files with 4f in the core."}, "notes": ["With 4f held in the core, the band edges are those of the other electrons, and the real crystal may have a 4f level between them.", "The remaining notes are on the crystal's structure and ground state.", "Nd is calculated as trivalent, with its 4f electrons held in the core, so their moment and levels are left out. Its PAW file is pslibrary's, regenerated with an added f projector that was set by agreement with VASP.", "r²SCAN+U can choose the wrong magnetic order, or give one to a crystal that really has none.", "A U can give moments to a compound with one d electron that really has none, as it does the metal SrVO₃, and VO₂, whose ions really pair."], "caution": "The crystal's structure or ground state is in some doubt; see the notes after the results.", "values": {"gap_slope_with_pressure_meV_per_GPa": -15.7, "gap_slope_with_log_volume_eV": 2.87, "least_direct_gap_slope_with_log_volume_eV": 2.87, "log_moment_slope_with_log_volume": 0.1, "hydrostatic_bulk_modulus_GPa": 183}, "structure": {"cell": {"a": 5.772, "b": 7.78, "c": 5.498}, "sites": [["Nd", "4c", 0.0661, 0.25, 0.4818], ["Ti", "4a", 0, 0, 0], ["O", "4c", 0.4742, 0.25, 0.6012], ["O", "8d", 0.1971, 0.5486, 0.7007]], "relaxed_in": "r²SCAN+U (U = 1.4 eV on Ti)", "starting_structure": "a calculated one from the Materials Project"}, "ground_state": {"method": "r²SCAN+U", "program": "our DFT code", "energy_above_hull_meV_per_atom": 0, "band_gap_eV": 0.99, "magnetic_order_without_4f_moments": "ferromagnetic"}, "notes_on_the_results": {"notes": ["With 2% less and more volume (steps of 0.02 in ln V), and the shape and atoms relaxed, in the same magnetic order, the pressure changes by +3.82 and −3.49 GPa, which is a bulk modulus of 183 GPa. Each 1% of volume changes a by 0.37%, b by 0.33% and c by 0.30%.", "The r²SCAN+U gap changes by −57 meV when squeezed and by +58 meV when stretched, so dE/d ln V is 2.87 eV and dE/dP is −15.7 meV per GPa.", "The gap stays direct, so the least direct gap has nearly the same slope.", "The integral of the spin density's size, which is 0.21 μB per atom, changes by −0.20% when squeezed and by +0.21% when stretched, so d ln m/d ln V is 0.10. The net moment doesn't change.", "The remaining notes are on the crystal's structure and ground state.", "The lowest calculated mixture of competing phases rests on the fitted energy of Ti, with which that metal's compounds are usually off by 0.1 eV for each of its atoms, and seldom by over 0.3. Alloys and other metal-rich compounds of Ti are left out in r²SCAN+U, and one of them might lower the mixture."]}, "run_times": {"this_property": ["Our DFT code, r²SCAN+U relaxation in a fixed cell, 8 runs (20 atoms, 150 k-points, spin-polarised): from 18 s (3 steps) to 53 s (5 steps) on 16 vCPUs (AMD EPYC), summing to 5.0 min.", "Our DFT code, r²SCAN+U single point with band energies, 3 runs (20 atoms, 150 k-points, bands at 47 k-points, spin-polarised): 22 to 25 s each on 16 vCPUs (AMD EPYC), summing to 70 s.", "Together these used 98 vCPU-minutes."]}}